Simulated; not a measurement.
{"formula": "Ti2V2Co", "space_group": "I4/mmm", "property": "electron–phonon coupling and superconductivity", "method": {"name": "An attempt at harmonic phonons and their coupling to the electrons by linear response in r²SCAN, without spin–orbit coupling, and then at the isotropic Eliashberg equations, with an assumed μ* of 0.13, the conventional value (arXiv:cond-mat/9604124), which we take at the phonons' root mean square energy", "program": "dft", "known_error": "In our tests on 39 superconductors it gave 0.3 to 5.5 times the measured transition temperature, and typically 1.3 times, on 20 its λ was typically 1.5 times the value inferred from experiment, and a few metals that hardly superconduct, or don't, got transitions of up to 12 K."}, "notes": ["Spin fluctuations are left out, and if they are strong here they would lower the transition, or remove it.", "In our test, V and two compounds of Ni got three to five times their measured transitions, and other crystals that are rich in V, Cr or Ni may too.", "The remaining notes are on the crystal's structure and ground state.", "r²SCAN puts the magnetic metals Cr, Fe and Co too low in energy beside many of their compounds, so one that has been made can seem unstable, most of all where that element is among its competing phases.", "r²SCAN can give a metal moments that are too large, or that the real one lacks, and can choose the wrong order."], "caution": "Some of these results are doubtful; see the notes after them.", "values": {"electron_phonon_coupling_lambda": null, "superconducting_temperature_K": null}, "structure": {"cell": {"a": 3.028, "c": 15.175}, "sites": [["Ti", "4e", 0, 0, 0.4024], ["V", "4e", 0, 0, 0.2071], ["Co", "2a", 0, 0, 0]], "relaxed_in": "r²SCAN", "starting_structure": "a calculated one from the Alexandria database"}, "ground_state": {"method": "r²SCAN", "program": "dft", "energy_above_hull_meV_per_atom": 18, "magnetic_order": "antiferromagnetic", "kind_of_order_is_decided_in_this_method": false}, "notes_on_the_results": {"notes": ["No value is given. The ground state has moments, which a run in PBEsol didn't keep, and this calculation is of the crystal without them.", "The run's numbers follow all the same. They may be far off.", "The DFT code relaxed the crystal again in r²SCAN, where its volume is 1.4% smaller. Linear response gave its harmonic phonons and their coupling to the electrons, on a mesh that stands for a supercell 13 Å wide. The electrons' smearing of 0.4 eV, with which the phonons were calculated, can hide a weak charge-density wave. For the sums over the Fermi surface, the phonons and their coupling were interpolated onto a much denser mesh.", "Coupling: λ = 0.76, with 1.11 states per eV per atom at r²SCAN's Fermi level. The phonons that couple have a logarithmic mean of 21.4 meV and a root mean square of 23.7 meV, so λ⟨ω²⟩ = 427 meV². That product goes inversely as the mass of the atoms that move, so it weighs light atoms most, and compares the strength of scattering only between crystals of like masses. The highest phonon is 38.8 meV.", "Phonons under 22.3 meV give half of λ. By wavevector, the 43% of the zone that couples most strongly gives half. The three lowest of the 15 branches give 28%. By the atoms that move, Ti gives 0.24, V gives 0.36 and Co gives 0.16.", "Transition: the isotropic Eliashberg equations give 7.8 K with an assumed repulsion of μ* = 0.13 at the phonons' root mean square energy, 10.2 K with 0.10 and 5.7 K with 0.16. McMillan's formula gives 8.2 K, and Allen and Dynes's 8.5 K.", "The anisotropic equations, which let the gap vary over the Fermi surface as it can in a clean crystal, and follow the density of states away from the Fermi level, give 9.5 K. At a quarter of that temperature, the middle 90% of the states at the Fermi level have gaps of 0.67 to 2.08 meV, a spread of 105% of their mean. They fall into two groups, with about 90% of the states near 1.34 and the rest near 2.08 meV.", "The coupling makes the electrons 1 + λ = 1.76 times as heavy, and with that their heat capacity over the temperature is γ = 22.92 mJ/(mol K²) per formula unit. The bands alone give a plasma energy of E = 4.1 eV and a Fermi speed of v = 0.29 × 10⁶ m/s, in the mean over directions. Without defects, the London penetration depth is then ħc√(1 + λ)/E = 63 nm. Mitrović's fit gives a superconducting gap of Δ = 1.23 meV for the isotropic transition, and so a coherence length of ħv/(πΔ(1 + λ)) = 27.6 nm. The isotropic gap and coherence length may be far off in a crystal with two groups of gaps.", "With an eighth of the points on the mesh for the Fermi surface, λ comes out within 1%, and the transition within 0.1 K. The full mesh's density of states is within 3% of the converged one. The phonons' own mesh wasn't refined. The phonons were calculated directly at none of the wavevectors that would double the primitive cell, so an instability there could be missed.", "The remaining notes are on the crystal's structure and ground state.", "The magnetic order is undecided, since the lowest states are too close to rank with confidence."]}, "run_times": {"this_property": ["r²SCAN single point, 2 runs (5 atoms): 4 s (128 k-points) and 9 s (1,600 k-points) on 4 vCPUs (AMD EPYC).", "r²SCAN relaxation (5 atoms, 576 k-points, 5 steps): 9 s on 4 vCPUs (AMD EPYC).", "r²SCAN DFPT electron–phonon coupling with its ground state, Boltzmann resistivity and Eliashberg equations (5 atoms, 675 k-points, 25-point q-mesh, 12,800-point fine k- and q-mesh): 17 min on 60 vCPUs (Intel Xeon).", "Together these used 17 vCPU-hours."]}}